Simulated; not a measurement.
{"formula": "Mg2V2O7", "space_group": "P-1", "property": "point defect", "of": {"defect": "V on Mg's site", "site": ["Mg", "2i", 0.0738, 0.2869, 0.5832]}, "method": {"name": "HSE06 supercell at one k-point, with the atoms relaxed from where r²SCAN left them after a search in PBEsol, and corrected for its size, with r²SCAN's changes of energy in a larger supercell of 176 atoms", "program": "VASP 6.6.1, with our DFT code for the band gap and the permittivities, and pydefect 0.10.1 for the correction", "known_error": "This sort of defect wasn't checked systematically, but donors' levels deeper than 0.1 eV were 0.3 eV from measured ones on average, and anion vacancies' 0.5 eV; those tests had no larger supercell and no relaxation in the hybrid."}, "notes": ["An element's sites are numbered in the order in which the structure lists them.", "The remaining notes are on the crystal's structure and ground state.", "A real form can lie above another if it is made at high pressure or temperature. DFT can also misrank two forms, as r²SCAN puts rutile above anatase, and hcp Co above bcc.", "In our tests on thirteen oxides of pentavalent V, the gap in r²SCAN was from 13% narrower than the measured one to 30% wider, and more often wider."], "caution": "Some of these results are doubtful; see the notes after them.", "values": {"stable_charges": null, "transition_levels": null}, "structure": {"cell": {"a": 4.93, "b": 5.407, "c": 10.593, "alpha": 101.01, "beta": 102.38, "gamma": 98.56}, "sites": [["Mg", "2i", 0.012, 0.2896, 0.084], ["Mg", "2i", 0.0738, 0.2869, 0.5832], ["V", "2i", 0.3575, 0.2905, 0.8634], ["V", "2i", 0.4621, 0.1524, 0.3598], ["O", "2i", 0.1325, 0.4599, 0.7863], ["O", "2i", 0.1925, 0.0784, 0.933], ["O", "2i", 0.2095, 0.0543, 0.4379], ["O", "2i", 0.2642, 0.6147, 0.5402], ["O", "2i", 0.2929, 0.5813, 0.0449], ["O", "2i", 0.317, 0.2636, 0.2345], ["O", "2i", 0.3981, 0.1193, 0.7096]], "relaxed_in": "r²SCAN", "starting_structure": "a measured one from the Crystallography Open Database"}, "ground_state": {"method": "r²SCAN", "program": "our DFT code", "energy_above_hull_meV_per_atom": 9, "magnetic_order": "none"}, "notes_on_the_results": {"notes": ["Charges from +3 to −3 were calculated, in a supercell of 88 atoms whose images lie 10.5 Å apart. There, at one mean-value k-point, away from Γ, VASP relaxed 131 defect structures with PBEsol, and then, with r²SCAN, the best at each charge that the defect held. A relaxation stops, often at its first step in the second functional, once it is predicted to gain under 4 meV more in the first or 8 meV in the second, and that gain is counted. One that runs out of steps may have up to 50 meV left. The size correction (after Kumagai and Oba) uses a static permittivity of 7.6 to 18.7 by axis. Each of two sites of Mg had its own search through the charges. The numbers here are for the site Mg2, on which the defect costs least in r²SCAN, to within 0.05 eV, at a charge of 0.", "VASP then relaxed the perfect cell and seven of the defect's structures in HSE06, on the same lattice. The perfect cell's atoms moved by up to 0.02 Å, which gained 0.27 eV, and the defect's structures were given the same moves beforehand. The valence-band top is the perfect cell's highest level, moved by r²SCAN's step from its k-point to the true top. The gap of 4.47 eV is HSE06's by our DFT code on r²SCAN's structure, plus the 0.15 eV by which relaxing widened it at the cell's k-point.", "With r²SCAN, VASP also relaxed the states that are stable or nearly so in a larger supercell, of 176 atoms whose images lie 13.2 Å apart, and corrected them likewise. That changed their energies by −0.09 eV at +3, −0.05 eV at +2, −0.14 eV at +1, −0.01 eV at 0, +0.01 eV at −1 and +0.46 eV at −3. HSE06 wasn't run in that cell, and its energies at those charges are given the same changes. A still larger cell might move a level by up to as much again, either way.", "Its levels in HSE06 aren't settled, since not every run finished soundly.", "Counting from the valence-band top, the study from r²SCAN's energies, in HSE06's gap of 4.32 eV on r²SCAN's structure, has (+3/+2) at 1.43 eV; (+2/+1) at 2.48 eV; (+1/0) at 3.09 eV; (0/−3) unsettled at 4.06 eV. Not all of that study's levels are settled.", "These further numbers aren't settled. By HSE06's own states, at +3, +2, +1, 0, −1 and −3, (+3/+2) lies 0.99 eV above the valence-band top, (+2/+1) lies 2.14 eV above the valence-band top, (+1/0) lies 1.59 eV below the conduction-band bottom, (0/−1) lies 1.18 eV below the conduction-band bottom and (−1/−3) lies 1.03 eV below the conduction-band bottom.", "The remaining notes are on the crystal's structure and ground state.", "The crystal lies 9 meV per atom above another structure of this formula, a measured one (COD 9009746) in space group P2_1/c."]}, "run_times": {"this_property": ["Our DFT code, r²SCAN single point (22 atoms, 40 k-points): 23 s on 4 vCPUs (Intel Xeon).", "Our DFT code, HSE06 single point with band energies (22 atoms, 24 k-points, bands at 5 k-points): 97 s on 16 vCPUs (AMD EPYC).", "Our DFT code, r²SCAN single point with band energies (22 atoms, 84 k-points, bands at 4 k-points): 7 s on 16 vCPUs (AMD EPYC).", "Our DFT code, r²SCAN DFPT Γ-point phonons, permittivity and Born charges with their ground state (22 atoms, 40 k-points, further k-points of its own for the field's response): 5 s on one H100 GPU.", "pydefect, finite-size charge corrections, 148 runs: 2 to 4 s each on 4 vCPUs, summing to 5.9 min.", "Its runs, timed or not, include those on the perfect crystal, and the semilocal search for the defect's structures."]}}